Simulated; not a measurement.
{"property": "core-level binding energies and their shifts (XPS)", "surface": "bare RuAl(110)", "species": "PH3 (phosphine), after a reaction on the surface. It is split into HP (bonded to the surface's Ru) and 2 × H (bonded to the surface's Ru). Within the adsorbate 2 P–H bonds opened.", "structure_from": "r²SCAN+rVV10 in our DFT code relaxed it, after a search with a learned potential. That search was for the whole adsorbate and met this product on the way, so other products may lie lower, and the barrier to it wasn't calculated. In that functional it lies at -3.61 eV from the clean slab and the free adsorbate.", "series": ["Core levels of the products of the adsorption of the hydrides of Si, P, S and Cl on bare RuAl(110), changing the element", "Core levels of the products of the adsorption of the hydrides of group 15 on bare RuAl(110), changing the element", "Core levels of the products of the adsorption of the compounds MH3 on bare RuAl(110), changing the central atom M", "Core levels of the products of the adsorption of PH3 on bare silicides and aluminides, changing the compound"], "slab": "The slab was cut from the bulk crystal, with 4 atomic layers. The lowest 2 are held at the bulk's places. Here its cell has 32 Ru, 32 Al, P and 3 H in all, on 1.00 nm², which makes 1.00 of the added species per nm².", "definition": "A binding energy is the energy that takes one electron out of that atom's core shell, with the other electrons relaxed and the nuclei held, as in the main line of an X-ray photoelectron spectrum (XPS). It counts from the Fermi level. For a shift from a gas, the clean face's work function is added. A shift is this line less the other, so that a positive one is a higher binding energy. Its initial-state part is the change in the depth of the shell's Kohn–Sham level without a hole, and its final-state part is the rest, which is negative where the hole is better screened. Satellites, multiplets and vibrations are left out.", "method": "Plane-wave PAW DFT in VASP 6.6.1, in r²SCAN, RPBE and PBEsol, all on that one structure, with a cutoff of 450 eV, real-space projectors, Gaussian smearing of 0.15 eV, a Γ-centred 3×3 mesh, and the Coulomb kernel cut off across the vacuum. The PAW files are Ru, Al_GW, P_GW and H. Each energy is the difference of two self-consistent total energies, with and without the hole (ΔSCF). The hole is spherical and has no spin, and the rest of the core is frozen. The runs have no spin. The electron goes to the Fermi level. Our own classical correction, for a charge and its mirror image with the calculated dipole, takes out the repulsion of the hole's periodic images. Charges are Bader's, from critic2, and count the hole's own. They're only a rough guide to a shift, since a hole makes its atom's basin swell, and the border between two atoms of one element moves easily. So a species' gain of Bader electrons overstates what the hole draws from the slab, most of all where its atom is bonded to the surface. A bond here is a distance within about 0.4 Å of the sum of two covalent radii.", "scale": "The calculation gives only differences, so each functional is made to match one measured line of each element, which no shift depends on: P 2p3/2 at 137.04 eV in PH3 gas (our estimate from the 136.87 eV of Perry et al., 1974, on a later calibration); Ru 3d5/2 at 280 eV from the Fermi level in ruthenium (as given by the X-Ray Data Booklet); Al 2p3/2 at 72.7 eV from the Fermi level in aluminium (as given by Preobrajenski et al., 2021).", "known_errors": "Our lab check was on faces of metals, clean and with atoms or small molecules. r²SCAN missed 19 measured shifts of the substrate's own top atoms by 0.07 eV on average, or 20% of their mean size (RPBE by 0.06 eV and PBEsol by 0.06 eV), and by 0.1 at most, and had the right sign in 15 of the 15 of 0.2 eV or more. It missed 34 binding energies by 0.20 eV on average, or 0.05% (RPBE by 0.26 eV and PBEsol by 0.27 eV), and by 0.7 at most. In a change of those from one species or surface to another it missed by 0.29 eV, or 23% of the changes' mean size. That met our own marks. It had no case like this one, with such a species on this sort of substrate, so these values' errors may be larger. The scale of Ru and Al is set in a metallic crystal, and carries over to other materials less well. On such scales r²SCAN's binding energies of gases were off from measurements by -0.1 to +0.1 eV for Sn, -1.2 to -0.3 eV for Ti, -1.1 to -0.3 eV for Cr, +0.3 to +0.4 eV for Fe and +0.2 to +0.9 eV for Co (at most 0.3%), and no other element was tested. A distance between such a line and another element's has that error too, and shifts between like compounds should be surer. On the molecules by which we chose the PAW files, r²SCAN's shifts differed on average from those of all-electron PySCF, whose whole core relaxes, by 0.25 eV for P (7%; 6 molecules; 0.10 eV in the final-state part alone), 0.34 eV for Ru (5%; 3 molecules; 0.07 eV in the final-state part alone) and 0.15 eV for Al (6%; 6 molecules; 0.09 eV in the final-state part alone). In tests on Al, Cu or Ru, a line moved by 0.02 eV on average and 0.07 at most with the holes twice as far apart, at the same coverage (6 holes, in PBEsol); by 0.01 eV on average and 0.02 at most with a finer k-mesh (6 holes, in PBEsol); by 0.04 eV on average and 0.14 at most with a cutoff of 600 eV and exact projectors (6 holes, in r²SCAN). At the top of a tall species the holes' distance moved one by 0.11 eV. No thicker slab of a metal was tested. No shift of a surface species from a free molecule was checked against measurements, and such a one also has the error of the face's vacuum level. The lines are for this coverage, and include the field of the species in the other cells. In three PBEsol tests outside metals, a quarter of the coverage moved a line by 0.14 to 0.37 eV, or 14 to 27% of the species' change to the vacuum level. A line also depends on its structure: bonds 0.02 Å shorter moved one molecule's Hf 4f by 0.22 eV.", "substrate": {"about": "Its own lines are of a hole in a supercell of 128 atoms of the bulk crystal, at the slab's calculated lattice. The scales' crystals have lattices of their own, so even a pure metal's line can differ a little from the one that sets its scale.", "binding_energy_eV": {"Ru 3d5/2": {"r²SCAN": 278.67, "RPBE": 278.71, "PBEsol": 278.68}, "Al 2p3/2": {"r²SCAN": 71.62, "RPBE": 71.71, "PBEsol": 71.67}}, "clean_face's_work_function_eV": {"r²SCAN": 4.75, "RPBE": 4.58, "PBEsol": 4.8}, "work_function_with_the_species_in_r²SCAN_eV": 4.51}, "lines": [{"line": "P 2p3/2", "atom": "P1", "which_is": "P in HP, bonded to H, and to 2 Ru of the surface", "atoms_like_it_with_itself": 1, "bond_lengths_ang": {"H": [1.43], "surface Ru": [2.2, 2.2]}, "height_over_the_clean_face's_outermost_heavy_atom_ang": 1.7, "binding_energy_eV": {"r²SCAN": 129.06, "RPBE": 129.1, "PBEsol": 129.17}, "shifts": [{"from": "free PH3's P bonded to 3 H", "eV": {"r²SCAN": -3.24, "RPBE": -3.36, "PBEsol": -3.07}, "initial-state_part_in_r²SCAN_eV": 1.3, "final-state_part_in_r²SCAN_eV": -4.54}], "in_r²SCAN": {"bader_charge_without_and_with_the_hole_e": [0.17, -0.46], "species'_gain_of_bader_electrons_with_the_hole": 1.18, "correction_for_the_hole's_images_already_included_eV": 0.0}}, {"line": "Ru 3d5/2", "atom": "Ru2", "which_is": "surface Ru bonded to H, 6 Al and 4 Ru, and to P of the species", "atoms_like_it_with_itself": 2, "bond_lengths_ang": {"H": [1.77], "Al": [2.59, 2.59, 2.63, 2.63, 2.67, 2.7], "Ru": [2.99, 3.0, 3.05, 3.07], "species P": [2.2]}, "height_over_the_clean_face's_outermost_heavy_atom_ang": 0.1, "binding_energy_eV": {"r²SCAN": 279.22, "RPBE": 279.23, "PBEsol": 279.17}, "shifts": [{"from": "the substrate's own line", "eV": {"r²SCAN": 0.56, "RPBE": 0.52, "PBEsol": 0.49}, "initial-state_part_in_r²SCAN_eV": 0.48, "final-state_part_in_r²SCAN_eV": 0.08}], "in_r²SCAN": {"bader_charge_without_and_with_the_hole_e": [-1.4, -1.34], "correction_for_the_hole's_images_already_included_eV": 0.0}}, {"line": "Ru 3d5/2", "atom": "Ru3", "which_is": "surface Ru bonded to H, 6 Al and 4 Ru", "atoms_like_it_with_itself": 2, "bond_lengths_ang": {"H": [1.85], "Al": [2.56, 2.57, 2.59, 2.59, 2.6, 2.61], "Ru": [2.94, 2.98, 3.0, 3.01]}, "height_over_the_clean_face's_outermost_heavy_atom_ang": 0.0, "binding_energy_eV": {"r²SCAN": 278.61, "RPBE": 278.65, "PBEsol": 278.63}, "shifts": [{"from": "the substrate's own line", "eV": {"r²SCAN": -0.05, "RPBE": -0.06, "PBEsol": -0.06}, "initial-state_part_in_r²SCAN_eV": 0.04, "final-state_part_in_r²SCAN_eV": -0.09}], "in_r²SCAN": {"bader_charge_without_and_with_the_hole_e": [-1.64, -1.5], "correction_for_the_hole's_images_already_included_eV": 0.0}}], "agreement_of_the_functionals": {"shifts_whose_sign_they_agree_on": 2, "shifts_whose_sign_they_disagree_on": 0, "other_shifts_within_0.1_eV_of_zero_in_one_or_more": 1, "their_mean_span": "0.12 eV, or 10% of the shifts' mean size"}, "clean_face's_top_atoms'_binding_energies_in_r²SCAN_eV": ["Ru bonded to 6 Al and 4 Ru, 0.0 Å deep: 278.53", "Ru bonded to 8 Al and 6 Ru, 2.1 Å deep: 278.81"], "structure": {"about": "In Å, with z along the outward normal. The atoms with lines are numbered, and the rest of the species and the slab's nearest atoms follow.", "cell_ang": [[11.907, 0.0, 0.0], [-5.954, 8.42, 0.0], [0.0, 0.0, 20.0]], "atoms": ["P1 0.00 0.00 0.00", "Ru2 1.50 -0.07 -1.61", "Ru3 -4.48 -0.09 -1.71", "H 0.01 0.49 1.34", "H 2.98 0.29 -0.71", "H -2.98 0.30 -0.70", "Ru -1.50 -0.06 -1.60", "Al -5.95 -2.18 -1.76", "Al -5.96 2.02 -1.76", "Al -5.95 -0.08 -3.84", "Al 2.97 -2.19 -1.77", "Al 2.99 2.05 -1.77", "Al -2.97 -2.19 -1.76", "Al -3.00 -0.08 -3.85", "Al -2.99 2.05 -1.77", "Al 0.00 2.08 -1.77", "Al -0.01 -2.21 -1.76", "Al 0.00 -0.08 -3.82", "Al 3.01 -0.08 -3.85", "Ru -7.42 -0.09 -1.71", "Ru -4.47 -2.19 -3.86", "Ru -4.47 2.03 -3.85", "Ru 1.49 2.01 -3.84", "Ru 1.49 -2.17 -3.84"]}, "run_times": ["the ground state of a slab in VASP, in PBEsol and then RPBE and then r²SCAN (68 atoms): 780 s on 16 vCPUs (AMD EPYC).", "a core hole of a slab in VASP, in PBEsol and then RPBE and then r²SCAN, 3 runs (68 atoms): 696 to 1,834 s each on 16 vCPUs (AMD EPYC)."]}